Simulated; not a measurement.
{"formula": "Cs2Po", "space_group": "Fm-3m", "property": "effective masses", "method": {"name": "r²SCAN+rVV10 without spin–orbit coupling or phonons, as the bare bands' conductivity masses, averaged over each edge's carriers at 300 K", "program": "The DFT code and BoltzTraP2 26.3.1", "known_error": "Without spin–orbit coupling, masses in compounds of Tl, Pb, Bi, Po or At can be far off, and in our tests on two lead chalcogenides were about four times the measured ones or more."}, "notes": ["The distance to the next band is the least at one k-point, among the states within 0.1 eV of the edge.", "Spin–orbit coupling on its heavy atoms can change the masses markedly.", "Spin–orbit coupling splits a degenerate valence top, and in our tests on nine cubic crystals made the holes' density-of-states mass 1.8 times lighter.", "The remaining notes are on the crystal's structure and ground state.", "Nearly all the compounds of Po from which the hull is built are copies of like elements' compounds, so a missing competing phase is likelier than usual.", "Without spin–orbit coupling, the gap in r²SCAN+rVV10 of a compound of Pb, Bi or Po can be far wider than the real one, as it is in PbTe and Bi₂Te₃.", "With spin–orbit coupling a gap in r²SCAN+rVV10 is usually too narrow, so it needn't be nearer the real one than the gap without."], "caution": "The crystal's structure or ground state is in some doubt; see the notes after the results.", "structure": {"cell": {"a": 9.04}, "sites": [["Cs", "8c", 0.25, 0.25, 0.25], ["Po", "4a", 0, 0, 0]], "relaxed_in": "r²SCAN+rVV10", "starting_structure": "a guess, made by putting other elements into another crystal's structure, with its cell estimated from like compounds, by learned potentials and a fit to DFT's volumes"}, "values": {"electron_mass_mₑ": 0.31, "electron_density_of_states_mass_mₑ": 0.3, "effective_density_of_conduction_states_at_300_K_per_cm3": 4.2e+18, "conduction_bottom_at": "Γ", "distance_to_the_next_conduction_band_eV": 1.76, "hole_mass_mₑ": 2.9, "hole_density_of_states_mass_mₑ": 11, "effective_density_of_valence_states_at_300_K_per_cm3": 9.6e+20, "valence_top_at": "X", "distance_to_the_next_valence_band_eV": 0.0}, "ground_state": {"method": "r²SCAN+rVV10", "program": "dft", "energy_above_hull_meV_per_atom": 25, "magnetic_order": "none"}, "notes_on_the_results": {"notes": ["Two bands meet at the valence top, to within 5 meV.", "The remaining notes are on the crystal's structure and ground state.", "The crystal lies 25 meV per atom above another structure of this formula, one built by analogy with a form of Rb₂Te, in space group P6_3/mmc."]}, "run_times": {"this_property": ["r²SCAN+rVV10 single point with band energies, 4 runs (3 atoms, 4×4×4 k-mesh): from 6 s (bands at 14 k-points) to 14 s (bands at 94 k-points) on 4 vCPUs (Intel Xeon), summing to 40 s.", "r²SCAN+rVV10 single point with band energies, 2 runs (3 atoms, 4×4×4 k-mesh, bands at 320 k-points): 8 to 10 s each on 16 vCPUs (Intel Xeon).", "BoltzTraP2, band interpolation and Boltzmann transport (3 atoms, 4 bands, 208 irreducible k-points): 9 s on 4 vCPUs (Intel Xeon).", "Together these used 8.1 vCPU-minutes."]}}